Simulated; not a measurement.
{"formula": "Sr2MnSi2O7", "space_group": "P-42_1m", "property": "Bader charges", "method": {"name": "r²SCAN+U (U = 1.7 eV on Mn), with Bader's analysis of the density", "program": "our DFT code", "known_error": "In our tests on over 100 crystals, our DFT code's and VASP's mean charges of an element differed by 0.01 e in the median, and by about 0.3 e at most, in perchlorates, where our DFT code's match a calculation with all the electrons."}, "notes": ["Sites are numbered by element in the order of the structure's list, and are given only where an element's atoms differ by 0.05 e or more.", "A Bader charge is not an oxidation state: in a salt it's usually smaller, and in an alloy it also counts how the atoms share the space.", "Our own script averages the atoms' charges, and gives any maximum of the density on a bond between two like atoms of a non-metal or metalloid to those atoms.", "The remaining notes are on the crystal's structure and ground state.", "In our tests on oxides of divalent Mn or Ni, the gap in r²SCAN with a U was mostly too narrow, by up to 1.8 eV.", "r²SCAN+U can choose the wrong magnetic order, or give one to a crystal that really has none."], "structure": {"cell": {"a": 8.143, "c": 5.157}, "sites": [["Sr", "4e", 0.1665, 0.6665, 0.4939], ["Mn", "2a", 0, 0, 0], ["Si", "4e", 0.3632, 0.8632, 0.0616], ["O", "2c", 0, 0.5, 0.8335], ["O", "4e", 0.3601, 0.8601, 0.7511], ["O", "8f", 0.0784, 0.196, 0.7914]], "relaxed_in": "r²SCAN+U (U = 1.7 eV on Mn)", "starting_structure": "a measured one from the Crystallography Open Database"}, "values": {"mean_charges_e": {"Sr": 1.67, "Mn": 1.51, "Si": 3.3, "O": -1.64}, "charges_of_unlike_sites_e": {"O1": -1.71, "O2": -1.64, "O3": -1.61}, "mean_basin_volumes_Å3": {"Sr": 17.4, "Mn": 12.1, "Si": 2.9, "O": 16.9}}, "ground_state": {"method": "r²SCAN+U", "program": "our DFT code", "energy_above_hull_meV_per_atom": 0, "magnetic_order": "antiferromagnetic"}, "run_times": {"this_property": ["Our DFT code, r²SCAN+U single point with Bader charges (24 atoms, 175 k-points, spin-polarised): 37 s on 16 vCPUs (AMD EPYC)."]}}